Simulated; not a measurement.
{"film": "amorphous In–Ga–Zn oxide (In:Ga:Zn = 1:2:1)", "defect": "one added H", "method": "Plane-wave PAW DFT in VASP 6.6.1, with the potentials In_d, Ga_d_GW, Zn, O and H, at 450 eV, in a periodic amorphous cell of about 72 metal atoms, made self-consistent at the one k-point (¼, ¼, ¼). Each run begins with a rough one in PBEsol, which in a charged cell gives a BRMIX warning, as it starts from neutral atoms. Every run is a single point at a structure that r²SCAN relaxed in our DFT code, in a cell that a learned potential had quenched. A defect's structure is a minimum from a search about one site. It needn't be the lowest there, nor its charge the stable one. The cell has one defect for about 100 O, and a uniform background cancels any charge. Its O are matched to the perfect film's by the least movement, which also names any vacant site, and a distance from the defect is from the nearest of that site and its H. r²SCAN and LAK are meta-GGAs, and HSE06 is a screened hybrid. A hyperfine coupling, as ESR or ENDOR sees it, is between the cell's one unpaired electron and a nucleus, with the atoms at rest, scalar relativity and no spin–orbit coupling. It has an isotropic (Fermi contact) part and a dipolar one, and its principal values include both. The core's polarisation is included for O, and left out for the metals. The nuclear g-factors are 5.586 for ¹H, −0.758 for ¹⁷O, 1.231 for ¹¹⁵In, 1.344 for ⁶⁹Ga and 0.350 for ⁶⁷Zn, from PySCF's table. An atom's spin is that within its own sphere, so the atoms' spins add up to less than one, and H's small sphere holds only about 37% of a neutral H atom's. The spread is the share of the atoms over which the spin lies, by the participation ratio of their spins' sizes. The pattern's standard deviation is that in field of all the ESR lines together, resolved splittings included, from the couplings of all the cell's In, Ga and H, taken as those isotopes, over all directions, at a g of 2 and in a much greater field. It isn't one line's width, and where one nucleus gives most of it, ESR may see separate lines. In, Ga and Zn count as bonded to O within 2.65, 2.35 and 2.5 Å, and to H within 2.45, 2.2 and 2.25, and H to O within 1.3.", "film's_making": "The film is modelled by 8 cubic, periodic and stoichiometric cells of 171 atoms, with no surface and no hydrogen of their own. A learned potential cooled each from a melt, at 10 K/ps from 1,900 to 700 K, at no pressure. r²SCAN relaxed the cells to zero pressure, though a cube keeps a shear stress of about 1 GPa, and aged them: it put a vacancy (neutral, and +2) or a proton at each O, or a hydride beside each metal atom, relaxed, undid that and relaxed again, and kept any form that was over 0.04 eV lower with no O–O or metal–metal bond. A wider search can still find lower ones. A sputtered or ALD film isn't made so, and its structure may differ.", "known_errors": "Such a form is almost never the stable one, and many sites have none. Of about 2,100, 99% lay over the mean of the two neighbouring charges in HSE06, and a neutral H atom by 1.7 to 3.2 eV. In eight small radicals in r²SCAN, each element's largest principal values were on average within 3% of those of PySCF with all electrons. In another, whose spin lies in a p orbital of O, r²SCAN's isotropic part there was 50% too large, and HSE06's 4%. At a Zn with spin in its d shell, the core's term that is left out can exceed the isotropic coupling. In six defects' cells in r²SCAN, four k-points moved the largest isotropic coupling by at most 3%, though in three the gap closed, so a larger cell, which wasn't tried, might not hold the electron so. LAK's and HSE06's values are at r²SCAN's structure, and would differ at their own. No second code has repeated a film.", "lab_check": "Against the largest principal values at ten nuclei, of interstitial Zn in ZnSe, H in CaF₂, muonium in MgO and the radicals ZnH, GaO and InO, HSE06's median miss was 5%, with eight within 30%, which passes our bars of 15% and three quarters. r²SCAN's was 5%, and LAK's 6%. But the only Ga and In among them, in GaO and InO, were 46 and 68% too small in HSE06, 30 and 44% in r²SCAN, and 10 and 12% in LAK. We found no measured coupling of a vacancy, or in a film.", "series": "Hyperfine couplings: added H atoms in amorphous In–Ga–Zn oxide (In:Ga:Zn = 1:2:1)", "cell": {"name": "cell 3, site 118", "atoms_with_no_defect": "In18 Ga36 Zn18 O99", "side_Å": 12.83, "film's_density_g/cm³": 5.66}, "charge": "0", "hydrogen_is": "unbonded H", "electrons": "one fewer than O²⁻, OH⁻, H⁻ and H₂ need, as with a neutral H atom or a hole on O", "spin's_spread": {"r²SCAN": 0.02, "LAK": 0.02, "HSE06": 0.018}, "atom_with_the_most_spin_in_its_sphere": {"r²SCAN": "H 171", "LAK": "H 171", "HSE06": "H 171"}, "nuclei,_which_are_any_H_and_the_atoms_with_the_most_spin_or_contact_density": [{"nucleus": "¹H of atom 171", "neighbours_(and_how_many_O_each_metal_has)": "no metal; nearest O at 2.10 and 2.52 Å", "spin_in_s,_p_and_d": {"r²SCAN": "0.328 0.001 0.000", "LAK": "0.333 0.001 0.000", "HSE06": "0.334 0.001 0.000"}, "isotropic_coupling_MHz": {"r²SCAN": 1257, "LAK": 1268, "HSE06": 1263}, "principal_values_MHz": {"r²SCAN": [1251, 1258, 1261], "LAK": [1263, 1270, 1273], "HSE06": [1258, 1265, 1267]}}, {"nucleus": "¹⁷O of atom 118", "neighbours_(and_how_many_O_each_metal_has)": "Ga at 1.85 Å (4 O), Zn at 1.94 Å (5 O), In at 2.10 Å (6 O); H at 2.10 Å", "from_the_defect_Å": 2.1, "in_the_perfect_film": "Ga at 1.84 Å (4 O), Zn at 1.92 Å (5 O), In at 2.10 Å (6 O)", "moved_from_there_Å": 0.06, "spin_in_s,_p_and_d": {"r²SCAN": "0.008 0.091 0.000", "LAK": "0.009 0.103 0.000", "HSE06": "0.008 0.084 0.000"}, "isotropic_coupling_MHz": {"r²SCAN": -70, "LAK": -76, "HSE06": -68}, "principal_values_MHz": {"r²SCAN": [-52, -52, -106], "LAK": [-57, -57, -115], "HSE06": [-51, -51, -102]}}, {"nucleus": "¹⁷O of atom 165", "neighbours_(and_how_many_O_each_metal_has)": "Zn at 1.95 Å (4 O), Zn at 1.97 Å (5 O), In at 2.11 Å (5 O), Zn at 2.13 Å (4 O)", "from_the_defect_Å": 2.52, "in_the_perfect_film": "Zn at 1.94 Å (4 O), Zn at 1.96 Å (5 O), In at 2.11 Å (5 O), Zn at 2.15 Å (4 O)", "moved_from_there_Å": 0.04, "spin_in_s,_p_and_d": {"r²SCAN": "0.002 0.042 0.000", "LAK": "0.002 0.041 0.000", "HSE06": "0.002 0.039 0.000"}, "isotropic_coupling_MHz": {"r²SCAN": -13.7, "LAK": -16.4, "HSE06": -14.3}, "principal_values_MHz": {"r²SCAN": [-5.3, -5.5, -30.4], "LAK": [-8.4, -8.7, -32.1], "HSE06": [-6.2, -6.4, -30.1]}}, {"nucleus": "¹¹⁵In of atom 13", "neighbours": "O at 2.05, 2.10, 2.13, 2.16, 2.28 and 2.51 Å; nearest metal Ga at 2.81 Å", "from_the_defect_Å": 4.12, "in_the_perfect_film": "O at 2.06, 2.10, 2.14, 2.17, 2.29 and 2.47 Å; nearest metal Ga at 2.80 Å", "moved_from_there_Å": 0.05, "spin_in_s,_p_and_d": {"r²SCAN": "0.005 0.007 0.002", "LAK": "0.005 0.009 0.002", "HSE06": "0.005 0.007 0.002"}, "isotropic_coupling_MHz": {"r²SCAN": 143, "LAK": 135, "HSE06": 122}, "principal_values_MHz": {"r²SCAN": [134, 134, 160], "LAK": [125, 126, 154], "HSE06": [114, 114, 139]}}, {"nucleus": "⁶⁹Ga of atom 49", "neighbours": "O at 1.82, 1.82, 1.85 and 1.86 Å; nearest metal In at 2.81 Å", "from_the_defect_Å": 2.46, "in_the_perfect_film": "O at 1.82, 1.82, 1.84 and 1.86 Å; nearest metal In at 2.80 Å", "moved_from_there_Å": 0.01, "spin_in_s,_p_and_d": {"r²SCAN": "-0.003 -0.005 0.001", "LAK": "-0.003 -0.005 0.000", "HSE06": "-0.003 -0.004 0.001"}, "isotropic_coupling_MHz": {"r²SCAN": -51.8, "LAK": -51.7, "HSE06": -51.3}, "principal_values_MHz": {"r²SCAN": [-50.0, -51.4, -54.0], "LAK": [-49.6, -50.9, -54.7], "HSE06": [-49.4, -51.1, -53.4]}}, {"nucleus": "¹¹⁵In of atom 0", "neighbours": "O at 2.09, 2.09, 2.11, 2.19 and 2.24 Å; nearest metal Zn at 3.09 Å", "from_the_defect_Å": 2.74, "in_the_perfect_film": "O at 2.09, 2.09, 2.11, 2.19 and 2.24 Å; nearest metal Zn at 3.09 Å", "moved_from_there_Å": 0.02, "spin_in_s,_p_and_d": {"r²SCAN": "-0.003 -0.003 0.000", "LAK": "-0.003 -0.003 0.000", "HSE06": "-0.003 -0.002 0.000"}, "isotropic_coupling_MHz": {"r²SCAN": -75.7, "LAK": -71.4, "HSE06": -71.9}, "principal_values_MHz": {"r²SCAN": [-74.3, -75.8, -77.0], "LAK": [-69.7, -71.6, -72.8], "HSE06": [-70.4, -72.1, -73.1]}}, {"nucleus": "⁶⁷Zn of atom 62", "neighbours": "O at 1.94, 1.97, 2.00, 2.17 and 2.35 Å; nearest metal Zn at 2.89 Å", "from_the_defect_Å": 2.35, "in_the_perfect_film": "O at 1.92, 1.96, 2.00, 2.17 and 2.37 Å; nearest metal Zn at 2.90 Å", "moved_from_there_Å": 0.01, "spin_in_s,_p_and_d": {"r²SCAN": "-0.005 -0.004 0.005", "LAK": "-0.005 -0.004 0.004", "HSE06": "-0.004 -0.004 0.004"}, "isotropic_coupling_MHz": {"r²SCAN": -19.7, "LAK": -18.5, "HSE06": -17.8}, "principal_values_MHz": {"r²SCAN": [-19.0, -19.5, -20.7], "LAK": [-17.8, -18.3, -19.3], "HSE06": [-17.1, -17.7, -18.6]}}], "ESR_pattern's_standard_deviation_mT": {"whole": {"r²SCAN": 28.3, "LAK": 27.9, "HSE06": 27.2}, "without_the_nucleus_that_adds_most": {"r²SCAN": 17.2, "LAK": 16.3, "HSE06": 15.2}}, "run_times": ["r²SCAN single point with spin, and hyperfine couplings, in VASP (172 atoms): 1,743 s on 16 vCPUs (Intel Xeon).", "LAK single point with spin, and hyperfine couplings, in VASP (172 atoms): 2,153 s on 16 vCPUs (AMD EPYC).", "HSE06 single point with spin, and hyperfine couplings, in VASP (172 atoms): 3,614 s on 32 vCPUs (AMD EPYC)."]}